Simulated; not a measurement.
{"formula": "BaMg2PtAu", "space_group": "I4mm", "property": "relaxed structure and formation energy", "method": {"name": "r²SCAN", "program": "our DFT code", "known_error": "On alloys and other crystals with few anions or none in our tests, it missed measured formation enthalpies by 0.05 eV per atom and volumes by 1.5% on average. Its competing phases and elements may have used any of our builds. Put on one zero, their energies agreed within 0.13 meV per atom in nine of ten, but about one magnetic run in fifty ended in another state."}, "notes": ["A learned potential took the relaxation's first steps, and DFT finished it. No distortion of lower symmetry was looked for, except any that an order of spins or orbitals brings, so the crystal may be unstable against one.", "The values with spin–orbit coupling rest on a further run, with no atom moved. All the others leave it out. In our tests on six compounds, our DFT code and VASP differed by 0.01 eV per atom on average in the coupling's effect on the formation energy.", "The hull is built from a list of measured and predicted phases of these elements, in the same method. Most of those were relaxed by a learned potential and then loosely by DFT, which in a few left the potential's cell as it was.", "In our tests the cohesive energies of 22 transition metals missed by 0.4 eV per atom on average, and a compound carries its elements' errors in proportion.", "The states at the Fermi level are averaged over about 0.1 eV.", "The formation energy is relative to bcc Ba, hcp Mg, fcc Pt and fcc Au.", "Our list of phases has no other structure of this formula, so none was compared."], "structure": {"cell": {"a": 4.421, "c": 12.227}, "sites": [["Ba", "2a", 0, 0, 0], ["Mg", "4b", 0, 0.5, 0.2415], ["Pt", "2a", 0, 0, 0.6157], ["Au", "2a", 0, 0, 0.3824]], "relaxed_in": "r²SCAN", "before_relaxation": {"source": "a calculated one from the Open Quantum Materials Database", "space_group": "I4mm", "cell": {"a": 4.453, "c": 12.248}, "sites": [["Ba", "2a", 0, 0, 0], ["Mg", "4b", 0, 0.5, 0.2408], ["Pt", "2a", 0, 0, 0.6168], ["Au", "2a", 0, 0, 0.3812]]}}, "values": {"formation_energy_eV_per_atom": -0.739, "energy_above_hull_meV_per_atom": 20, "cohesive_energy_eV_per_atom": 3.65, "band_gap_eV": 0.0, "states_at_fermi_level_per_eV_per_atom": 0.41, "unenhanced_sommerfeld_coefficient_mJ_per_K2_per_mol_of_atoms": 0.96, "density_g_per_cm3": 8.03, "volume_Å3_per_atom": 23.9, "magnetic_order": "none", "formation_energy_with_spin_orbit_eV_per_atom": -0.725, "band_gap_with_spin_orbit_eV": 0.0, "states_at_fermi_level_with_spin_orbit_per_eV_per_atom": 0.4, "dimensions_of_bonding": 3, "is_polar": true, "nearest_neighbours_Å": {"Mg–Pt": 2.69, "Mg–Au": 2.8, "Ba–Pt": 3.43}, "neighbours": {"Ba": "4 Pt at 3.43 Å, 4 Au at 3.44 Å and 8 Mg (4 at 3.69 and 4 at 3.86 Å)", "Mg": "2 Pt at 2.69 Å, 2 Au at 2.80 Å, 4 Mg at 3.13 Å and 4 Ba (2 at 3.69 and 2 at 3.86 Å)", "Pt": "4 Mg at 2.69 Å, 1 Au at 2.85 Å and 4 Ba at 3.43 Å", "Au": "4 Mg at 2.80 Å, 1 Pt at 2.85 Å and 4 Ba at 3.44 Å"}, "lowest_mixture_of_other_formulas": [{"formula": "Mg2Pt", "space_group": "I4/mcm", "share_of_atoms": 0.6, "formation_energy_eV_per_atom": -0.739, "structure_is_from": "the Materials Project"}, {"formula": "BaAu", "space_group": "Pnma", "share_of_atoms": 0.4, "formation_energy_eV_per_atom": -0.789, "structure_is_from": "the Materials Project"}], "energy_above_that_mixture_meV_per_atom": 20}, "notes_on_the_results": {"notes": ["No lower state came from starting with parallel spins."]}, "run_times": {"relaxation_and_ground_state": ["The learned potential PET-MAD, first guess at the structure, which DFT may not use (5 atoms): 13 s on 4 vCPUs (AMD EPYC).", "Our DFT code, r²SCAN single point, 5 runs (5 atoms): from 8 s (256 k-points, light settings) to 18 s (800 k-points) on 4 vCPUs (AMD EPYC), summing to 63 s.", "Our DFT code, r²SCAN relaxation (5 atoms, 288 k-points, 5 steps): 19 s on 4 vCPUs (AMD EPYC).", "Our DFT code, r²SCAN single point with band energies (5 atoms, 400 k-points, bands at 172 k-points): 26 s on 4 vCPUs (AMD EPYC).", "Our DFT code, r²SCAN single point with density of states (5 atoms, 147 k-points, 1,176-point k-mesh for the density of states): 19 s on 4 vCPUs (AMD EPYC).", "Our DFT code, r²SCAN+SOC single point with density of states (5 atoms, 147 k-points, 1,176-point k-mesh for the density of states): 16 s on 16 vCPUs (AMD EPYC).", "Together these used 14 vCPU-minutes."]}}